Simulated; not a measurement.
{"material": "amorphous Si₁₄Sb₇Te₇₉", "family": "chalcogenide glasses", "design": {"Ge": 0, "As": 0, "Sb": 7, "Si": 14, "Ga": 0, "chalcogens": {"Te": 100}}, "nominal_atomic_percent": {"Si": 14, "Sb": 7, "Te": 79.0}, "method": "One small cell of this glass, which a learned potential quenched from the melt. r²SCAN-D3 in the DFT code relaxed the atoms without spin, in a cell whose volume the potential had set, and HSE06 was run on the result. A gap lies between a cell's highest filled and lowest empty levels at Γ. The gap without tail states leaves about four orbitals per hundred atoms out of each band. The formation energy is from the elements' crystals, with no correction. The quench is many orders of magnitude faster than any real melt's, and the glass has no hydrogen or pores, so a deposited film may be denser or lighter. This composition may crystallise or unmix when it is really melted. In tests r²SCAN-D3 lowered the potential's resting cells by 20 to 75 meV/atom, so the potential's structures are approximate. No glass with Sb and without Ge was compared with measurements. In such selenides this potential has given Sb four Se at 2.72 Å, where measured Ge–Ga–Sb–Se glasses have three at 2.58 Å, so this network may be its artefact.", "check_against_measurements": "None of these values has been checked against measurements.", "atoms_in_the_cell": {"Sb": 6, "Si": 11, "Te": 63}, "shows_crystalline_order": false, "formation_energy_ev_per_atom": 0.045, "r2scan_gap_ev": 0.79, "r2scan_gap_without_tail_states_ev": 1.096, "hse06_gap_ev": 1.112, "hse06_gap_without_tail_states_ev": 1.452, "relaxation": {"converged": true, "steps": 16, "energy_change_ev": -3.436, "largest_force_left_ev_per_angstrom": 0.039}, "structure_from_the_learned_potential": {"cubic_cell_side_angstrom": 14.236, "positions_angstrom": {"Sb": [[0.301, 1.76, 3.816], [1.074, 4.611, 0.454], [11.74, 9.073, 0.056], [5.249, 10.727, 0.219], [12.74, 13.307, 13.966], [8.133, 3.354, 8.24]], "Si": [[6.189, 0.194, 7.957], [10.146, 8.242, 4.501], [2.591, 9.338, 2.894], [0.677, 13.164, 10.237], [6.409, 13.772, 1.822], [0.735, 5.591, 9.792], [9.587, 9.892, 6.029], [12.7, 7.186, 10.997], [7.925, 6.741, 6.968], [2.498, 0.354, 6.874], [5.491, 2.009, 4.601]], "Te": [[1.256, 13.494, 5.027], [13.75, 3.534, 10.701], [9.142, 11.899, 12.037], [0.853, 1.001, 8.705], [11.43, 9.257, 11.477], [12.536, 13.35, 11.123], [7.316, 0.65, 5.686], [9.599, 12.076, 4.817], [3.568, 2.571, 6.192], [4.372, 0.683, 2.766], [11.913, 0.814, 4.304], [2.068, 6.043, 4.335], [3.833, 9.063, 6.374], [9.805, 2.06, 10.141], [8.825, 6.558, 13.193], [5.859, 5.402, 6.22], [11.982, 11.586, 3.475], [0.01, 3.489, 6.515], [10.058, 6.062, 5.736], [12.467, 8.754, 3.679], [3.946, 7.8, 9.155], [13.188, 6.853, 8.517], [5.734, 3.861, 0.089], [0.914, 0.283, 1.263], [2.865, 5.336, 8.508], [2.914, 4.13, 2.543], [13.073, 11.603, 7.207], [8.433, 0.95, 2.319], [8.177, 5.967, 9.361], [13.018, 4.141, 2.165], [7.911, 3.975, 12.601], [4.757, 8.206, 3.553], [9.091, 0.931, 13.82], [4.155, 12.924, 7.792], [4.968, 7.205, 11.977], [5.865, 13.577, 13.619], [3.16, 10.543, 11.814], [3.028, 11.569, 1.847], [1.736, 2.043, 13.552], [13.506, 5.75, 4.619], [6.834, 11.404, 2.552], [7.295, 9.198, 6.788], [1.407, 9.609, 5.137], [11.692, 5.064, 11.951], [11.601, 2.622, 6.364], [10.145, 0.058, 8.276], [10.984, 10.026, 8.116], [0.018, 10.314, 14.181], [6.565, 4.188, 3.831], [5.542, 10.909, 10.237], [0.895, 7.213, 11.768], [8.499, 8.234, 2.604], [11.676, 1.776, 14.177], [5.871, 2.195, 9.453], [5.277, 7.721, 0.72], [7.389, 9.685, 11.965], [2.434, 13.245, 12.039], [3.822, 4.694, 12.467], [0.809, 10.929, 9.049], [7.855, 12.802, 9.031], [9.646, 5.934, 1.523], [10.279, 11.554, 0.401], [1.25, 8.037, 1.181]]}}, "structure_relaxed_by_dft": {"cubic_cell_side_angstrom": 14.236, "positions_angstrom": {"Sb": [[0.207, 1.511, 3.384], [1.409, 4.732, 0.046], [11.754, 9.031, 0.104], [5.388, 10.786, 0.48], [12.785, 13.18, 13.975], [8.13, 3.429, 8.344]], "Si": [[6.169, 0.267, 8.119], [10.109, 8.338, 4.606], [2.583, 9.188, 3.041], [0.743, 13.206, 10.135], [6.224, 13.914, 2.044], [0.788, 5.91, 9.849], [9.709, 9.97, 6.22], [12.764, 7.285, 11.055], [7.953, 6.75, 7.132], [2.398, 0.34, 6.777], [5.41, 1.994, 4.873]], "Te": [[0.943, 13.371, 5.078], [13.866, 3.765, 10.639], [9.131, 12.004, 11.931], [0.913, 1.07, 8.695], [11.389, 9.278, 11.561], [12.788, 13.859, 11.221], [7.4, 0.929, 6.014], [9.983, 12.23, 5.11], [3.352, 2.623, 6.186], [4.236, 0.378, 3.388], [11.598, 1.118, 3.424], [2.449, 5.84, 3.718], [4.174, 9.584, 6.16], [10.207, 2.184, 9.858], [9.162, 6.47, 13.4], [5.841, 5.501, 6.368], [12.024, 11.453, 3.268], [13.771, 3.507, 6.097], [9.982, 6.086, 5.728], [12.483, 8.778, 3.914], [4.172, 7.574, 8.784], [13.171, 7.046, 8.56], [5.934, 3.993, 0.061], [1.013, 0.21, 0.942], [2.861, 5.114, 8.745], [3.05, 3.711, 2.104], [13.107, 11.782, 7.166], [7.993, 1.484, 2.295], [8.384, 6.01, 9.511], [13.23, 4.033, 1.608], [8.345, 3.802, 12.97], [4.718, 7.785, 3.517], [8.606, 0.378, 13.965], [4.217, 13.003, 7.578], [4.731, 7.357, 11.727], [5.525, 13.939, 13.898], [3.143, 10.679, 11.96], [3.03, 11.408, 1.993], [0.81, 2.291, 12.971], [13.25, 5.334, 4.064], [7.0, 11.607, 2.714], [7.46, 9.257, 7.158], [1.561, 9.225, 5.352], [11.794, 5.148, 12.104], [11.474, 1.942, 6.199], [10.134, 14.116, 8.33], [11.102, 10.037, 8.268], [0.041, 10.314, 0.402], [6.537, 4.106, 3.989], [5.362, 10.536, 10.274], [0.959, 7.492, 11.797], [8.42, 8.38, 2.724], [11.319, 1.309, 0.03], [5.895, 2.231, 9.655], [5.344, 7.831, 0.755], [7.459, 9.719, 11.851], [2.618, 13.383, 11.821], [4.211, 4.652, 12.23], [0.863, 11.017, 8.884], [7.785, 12.73, 9.004], [9.318, 5.905, 1.89], [10.062, 11.349, 0.286], [1.059, 7.878, 1.508]]}}, "run_times": ["a learned potential's quench at 0.5 K/ps in LAMMPS, 4 melts to a run, 4 runs (400 atoms): 3,689 to 4,272 s each on 4 vCPUs (Intel Xeon).", "a learned potential's quench of 6 small cells in LAMMPS (80 atoms): 192 s on 4 vCPUs (AMD EPYC).", "r²SCAN-D3 relaxation, 6 runs (79 to 81 atoms): 160 to 524 s each on 16 vCPUs (AMD EPYC).", "r²SCAN-D3 single point, 6 runs (79 to 81 atoms): 9 to 28 s each on 16 vCPUs (AMD EPYC, Intel Xeon).", "HSE06 single point, 6 runs (79 to 81 atoms): 25 to 77 s each on 16 vCPUs (AMD EPYC)."]}